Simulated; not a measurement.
{"material": "amorphous Si₆₃Al₃₂Ca₅ oxide", "nominal_atomic_percent": {"Al": 11.47, "Ca": 1.79, "O": 64.16, "Si": 22.58}, "how_its_cells_were_made": "The learned potential PET-MAD-S 1.6 cooled 6 melts of about 101 atoms (starting temperature 3800 to 4300 K) at 83 to 95 K/ps, with its pressure corrected to DFT's, to 45% of their starting temperature, and then to 300 K in a few ps. VASP, in r²SCAN+rVV10 without spin, then relaxed each glass's atoms and volume at 0 K. Springs kept the hot anions from pairing. So fast a quench leaves more disorder than a real glass has, and the composition may really crystallise or unmix.", "cell": "Number 5 of 6. One cell's values scatter about the glass's.", "atoms_in_the_cell": {"Al": 12, "Ca": 2, "O": 64, "Si": 22}, "structure": {"method": "A learned potential's quench, last relaxed in r²SCAN+rVV10 by our DFT code.", "cubic_cell_side_angstrom": 11.193, "positions_angstrom": {"Al": [[9.47, 10.13, 9.93], [10.14, 5.09, 7.59], [10.95, 8.15, 0.39], [2.63, 8.92, 7.18], [3.58, 3.47, 3.88], [10.5, 10.3, 4.62], [1.43, 9.85, 9.43], [5.24, 0.37, 1.21], [6.46, 0.72, 7.87], [3.08, 2.66, 10.43], [2.25, 10.24, 0.73], [5.45, 10.26, 6.12]], "Ca": [[1.63, 5.48, 6.18], [8.57, 10.6, 1.65]], "O": [[3.19, 9.32, 4.18], [6.54, 6.01, 2.11], [6.36, 9.78, 4.76], [0.53, 9.15, 4.24], [8.4, 5.24, 0.46], [8.79, 0.45, 10.53], [9.57, 9.21, 0.22], [2.07, 0.61, 1.43], [1.18, 5.14, 1.96], [5.27, 5.6, 7.24], [2.94, 10.57, 10.16], [0.39, 1.41, 7.31], [8.8, 5.15, 3.2], [5.47, 10.49, 11.02], [10.99, 10.57, 9.02], [3.76, 4.63, 2.59], [7.91, 1.49, 8.29], [1.72, 2.31, 9.42], [0.06, 6.51, 7.65], [4.21, 1.4, 11.12], [8.19, 8.49, 6.2], [5.77, 0.93, 6.19], [3.03, 8.99, 1.57], [7.32, 1.89, 4.23], [9.02, 1.62, 2.38], [0.14, 2.33, 1.89], [5.69, 5.96, 4.66], [7.99, 3.06, 10.37], [0.11, 7.04, 10.29], [0.93, 9.45, 11.12], [11.14, 5.7, 4.18], [10.99, 7.39, 1.95], [2.42, 3.19, 0.86], [4.73, 10.66, 2.56], [10.26, 2.3, 9.35], [6.69, 10.18, 7.48], [9.24, 5.02, 9.04], [7.13, 3.52, 2.08], [2.14, 5.73, 8.95], [6.76, 0.96, 1.72], [4.2, 9.44, 6.89], [5.01, 7.94, 2.93], [6.69, 7.6, 8.18], [3.64, 4.46, 5.4], [0.32, 3.93, 7.65], [10.44, 10.43, 6.35], [1.85, 8.25, 8.71], [1.95, 7.05, 3.54], [2.06, 7.79, 5.99], [6.1, 3.57, 5.88], [4.55, 6.63, 9.46], [10.22, 3.2, 4.18], [2.2, 2.53, 3.41], [4.94, 0.69, 8.71], [1.71, 10.39, 7.59], [8.71, 9.16, 8.75], [6.74, 5.27, 9.52], [3.95, 4.0, 9.78], [4.79, 2.25, 4.03], [3.05, 5.77, 0.26], [7.49, 7.67, 3.79], [10.89, 0.61, 3.86], [8.92, 9.84, 3.95], [9.44, 4.99, 5.97]], "Si": [[8.13, 4.67, 10.12], [7.75, 8.98, 4.7], [1.89, 8.39, 4.47], [0.64, 6.39, 2.84], [1.72, 2.06, 1.97], [0.94, 6.86, 8.96], [7.48, 2.07, 2.63], [5.97, 2.15, 5.09], [5.88, 6.28, 8.6], [7.77, 5.0, 1.94], [4.44, 0.08, 10.08], [0.42, 2.54, 8.48], [8.74, 1.83, 9.64], [9.8, 4.76, 4.42], [6.13, 6.89, 3.4], [5.19, 4.92, 5.79], [4.04, 9.23, 2.79], [2.67, 4.78, 1.46], [10.41, 1.96, 3.17], [7.62, 8.83, 7.68], [3.46, 5.52, 9.9], [0.2, 11.02, 7.44]]}}, "density": {"method": "The volume that VASP's r²SCAN+rVV10 gave after the learned potential's quench.", "known_error": "It was 4% from the measured density (root mean square) in 45 oxide glasses and dense films.", "g_per_cm3": 2.42}, "thermal_conductivity": {"method": "Calculated by the harmonic theory of Allen and Feldman, in r²SCAN+rVV10 without spin, by our plane-wave PAW DFT code. That relaxed the cell's atoms again at its volume, to 0.003 eV/Å, and found its force constants by perturbation theory, at 500 eV and Γ. They were interpolated to 4×4×4 wavevectors, with the long-ranged forces of the Born charges. A mode's diffusivity sums its couplings to the others by the heat flux, and we gave that sum's delta function a Gaussian's standard deviation of 1.5 meV, which is four spacings of the lower half of the modes. The modes have Bose–Einstein statistics, and the structure is frozen at every temperature. Anharmonicity, the long free paths of sound waves, any electrons' heat and a film's interfaces are left out.", "known_error": "It usually reads low, and it failed its check on films. For about 55 bulk oxide glasses at room temperature, it gave a median 0.8 of the measured value, and 0.65 to 1.1 for eight in ten. About a quarter of those were measured as diffusivities, which we multiplied by our own heat capacities. For 19 oxide and nitride films the median was 0.8 too, but that range was 0.5 to 1.6, and it predicted the changes between one laboratory's films no better than assuming none. In–Zn and In–Ga–Zn oxides read 0.45 to 0.75, and no oxide of Hf or Zr could be checked. Other temperatures are nearly unchecked, and the cold values can be much lower still, as Si₃N₄'s was at 100 K.", "at_300_k_w_per_m_k": 0.981, "along_x_y_and_z_at_300_k_w_per_m_k": [0.884, 1.0, 1.06], "by_temperature_w_per_m_k": {"100 K": 0.48, "150 K": 0.673, "200 K": 0.808, "250 K": 0.907, "300 K": 0.981, "400 K": 1.08, "500 K": 1.14, "600 K": 1.18}}, "dielectric_response": {"method": "Perturbation theory in r²SCAN+rVV10 by our DFT code, on a shifted 2×2×2 mesh, with the ions' part from the harmonic modes at Γ. One soft mode can dominate that part in a cell.", "known_error": "These weren't themselves checked against measurements. In 356 oxide cells both constants were a median 2% above those of a method in VASP, whose static constant erred by about 25% against measured oxides. That one was 1.6 to 1.8 times too high for five of nine films with much La or Zr, and only 0.4 to 0.6 of the four highest measured constants, those of Nb₂O₅, SrTa₂O₆, LaLuO₃ and a bismuth borate.", "electronic_dielectric_constant": 2.31, "static_dielectric_constant": 5.21, "mean_born_charges_e": {"Al": 2.64, "Ca": 2.39, "O": -1.66, "Si": 3.16}}, "run_times": ["r²SCAN+rVV10 relaxation, perturbation theory with a field and Allen–Feldman sums in our DFT code (100 atoms): 356 s on 16 vCPUs (AMD EPYC)."]}